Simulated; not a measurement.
{"formula": "Sr2GdRuO6", "space_group": "C2/m", "property": "Bader charges", "method": {"name": "r²SCAN, with Bader's analysis of the density", "program": "our DFT code", "known_error": "In our tests on over 100 crystals, our DFT code's and VASP's mean charges of an element differed by 0.01 e in the median, and by about 0.3 e at most, in perchlorates, where our DFT code's match a calculation with all the electrons."}, "notes": ["A Bader charge is not an oxidation state: in a salt it's usually smaller, and in an alloy it also counts how the atoms share the space.", "Our own script averages the atoms' charges, and gives any maximum of the density on a bond between two like atoms of a non-metal or metalloid to those atoms.", "The remaining notes are on the crystal's structure and ground state.", "A real form can lie above another if it is made at high pressure or temperature. DFT can also misrank two forms, as r²SCAN puts rutile above anatase, and hcp Co above bcc.", "r²SCAN can choose the wrong magnetic order, or give one to a crystal that really has none."], "caution": "The crystal's structure or ground state is in some doubt; see the notes after the results.", "structure": {"cell": {"a": 9.981, "b": 5.8, "c": 5.873, "beta": 124.83}, "sites": [["Sr", "4i", 0.2463, 0, 0.7342], ["Gd", "2a", 0, 0, 0], ["Ru", "2d", 0, 0.5, 0.5], ["O", "4i", 0.27, 0, 0.1867], ["O", "8j", 0.0468, 0.2642, 0.317]], "relaxed_in": "r²SCAN", "starting_structure": "a calculated one from the Materials Project"}, "values": {"mean_charges_e": {"Sr": 1.63, "Gd": 2.09, "Ru": 2.15, "O": -1.25}, "mean_basin_volumes_Å3": {"Sr": 16.8, "Gd": 13.8, "Ru": 9.7, "O": 13.7}}, "ground_state": {"method": "r²SCAN", "program": "our DFT code", "energy_above_hull_meV_per_atom": 6, "magnetic_order": "antiferromagnetic"}, "notes_on_the_results": {"notes": ["The remaining notes are on the crystal's structure and ground state.", "The crystal lies 6 meV per atom above another structure of this formula, one from the Materials Project in space group P2_1/c.", "Without a U, the gap in r²SCAN of a compound with moments on an open d shell can be several times too narrow.", "The ground state leaves out spin–orbit coupling, which is strong on Ru, and can change or remove the moments, and with them the order and any gap."]}, "run_times": {"this_property": ["Our DFT code, r²SCAN single point with Bader charges (20 atoms, 150 k-points, spin-polarised): 57 s on 16 vCPUs (AMD EPYC)."]}}